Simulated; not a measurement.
{"formula": "C2H9N4NaO3S", "space_group": "P-1", "property": "orbital make-up of the electronic states", "method": {"name": "r²SCAN+rVV10, with Löwdin's projections of the states", "program": "our DFT code", "known_error": "In our tests on 61 crystals, our DFT code and VASP agreed within 0.05 eV on a centre and 1 point on a share nine times in ten, but another choice of orbitals often changes a share by 10 to 60% of itself, and typically moves a centre by 0.1 eV, or by 0.3 for an early metal's d and 0.7 for a metal's p."}, "notes": ["Our DFT code projects the states on free atoms' orbitals, made orthogonal by Löwdin's method, and our own script averages over energy, so counts and shares are approximate.", "A shell's centre is the mean energy of the middle 80% of its filled states, over all its element's atoms, and its marks are the means around their 10% and 90% points. Its count includes its share of the bonds, so a formally empty shell has one too.", "Energies are from the valence-band top, and states are counted down to −12 eV. A shell may have gaps between its marks, so its centre is a mean and needn't be a level. Weight in a distant band can pull a mark far out, and the centre too.", "The shares of the highest filled and the lowest empty state are means over any states that are degenerate with them. Those within 0.3 eV can differ, since a flatter band nearby can outweigh that state.", "The rest of the states lies in shells that aren't named, such as most elements' outer s, or in no orbital, as between the atoms. Most metals' empty p shells aren't projected on, so their neighbours' counts and shares take in part of that weight.", "The remaining notes are on the crystal's structure and ground state.", "The gap in r²SCAN+rVV10 is typically 20 to 30% too narrow, by our tests."], "caution": "Some of these results are doubtful; see the notes after them.", "structure": {"cell": {"a": 6.281, "b": 6.847, "c": 9.462, "alpha": 104.78, "beta": 95.85, "gamma": 97.24}, "sites": [["Na", "2i", 0.2335, 0.3918, 0.0243], ["C", "2i", 0.2591, 0.6594, 0.5324], ["C", "2i", 0.3096, 0.0354, 0.6666], ["O", "2i", 0.1056, 0.2652, 0.2092], ["O", "2i", 0.1254, 0.7196, 0.114], ["O", "2i", 0.4021, 0.5498, 0.857], ["N", "2i", 0.218, 0.9423, 0.4253], ["N", "2i", 0.2388, 0.139, 0.4722], ["N", "2i", 0.2626, 0.8742, 0.5442], ["N", "2i", 0.2952, 0.203, 0.6191], ["H", "2i", -0.0311, 0.1713, 0.1764], ["H", "2i", 0.1314, 0.7794, 0.2198], ["H", "2i", 0.1419, 0.6101, 0.5987], ["H", "2i", 0.1698, 0.2273, 0.2945], ["H", "2i", 0.2143, 0.5755, 0.4167], ["H", "2i", 0.2494, 0.8015, 0.0922], ["H", "2i", 0.3617, 0.4444, 0.7622], ["H", "2i", 0.3825, 0.6801, 0.8378], ["H", "2i", 0.4198, 0.6354, 0.573], ["S", "2i", 0.371, 0.0199, 0.8425]], "relaxed_in": "r²SCAN+rVV10", "starting_structure": "a measured one from the Crystallography Open Database"}, "values": {"filled_shells": {"C 2p": {"electrons_per_atom": 2.7, "centre_eV": -5.85, "lower_mark_eV": -10.4, "upper_mark_eV": -2.8}, "O 2p": {"electrons_per_atom": 5.0, "centre_eV": -4.13, "lower_mark_eV": -7.7, "upper_mark_eV": -1.9}, "N 2p": {"electrons_per_atom": 3.1, "centre_eV": -4.91, "lower_mark_eV": -10.4, "upper_mark_eV": -1.7}, "H 1s": {"electrons_per_atom": 0.5, "centre_eV": -6.57, "lower_mark_eV": -8.5, "upper_mark_eV": -3.7}, "S 3p": {"electrons_per_atom": 4.4, "centre_eV": -1.31, "lower_mark_eV": -5.0, "upper_mark_eV": -0.1}}, "shares_within_0.3_eV_of_the_valence_band_top_percent": {"S 3p": 70, "N 2p": 21, "O 2p": 5, "H 1s": 2, "C 2p": 1, "the rest": 2}, "shares_within_0.3_eV_of_the_conduction_band_bottom_percent": {"N 2p": 87, "C 2p": 4, "H 1s": 2, "S 3p": 1, "the rest": 5}, "shares_of_the_highest_filled_state_percent": {"S 3p": 59, "N 2p": 32, "O 2p": 5, "H 1s": 2, "C 2p": 1, "the rest": 1}, "shares_of_the_lowest_empty_state_percent": {"N 2p": 87, "C 2p": 5, "H 1s": 2, "S 3p": 1, "the rest": 5}}, "ground_state": {"method": "r²SCAN+rVV10", "program": "our DFT code", "energy_above_hull_meV_per_atom": 165, "magnetic_order": "none"}, "notes_on_the_results": {"notes": ["What a shell has below the lowest energy that is counted, as in the 2s bands of N, O and F, is left out, so its count can be short. That limit may run through a band here, so the marks and centres of C 2p and N 2p may depend on it.", "The remaining notes are on the crystal's structure and ground state.", "Its volume ends 7% smaller than in the measured structure from which it began. The calculation leaves out thermal and zero-point expansion."]}, "run_times": {"this_property": ["Our DFT code, r²SCAN+rVV10 single point with density of states (40 atoms, 48 k-points, 486-point k-mesh for the density of states): 70 s on 16 vCPUs (AMD EPYC)."]}}